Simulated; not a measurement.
{"formula": "Ba2ZrRuO6", "space_group": "Fm-3m", "property": "band gap", "method": {"name": "HSE06, without phonons or spin–orbit coupling", "program": "dft", "known_error": "In our one test on a magnet of a 4d or 5d metal HSE06's gap was about 2 eV wider than the measured one, and in 44 magnetic insulators of 3d metals it missed by 0.7 eV on average."}, "notes": ["The least direct gap is taken within one spin.", "HSE06's band edges were sought on its k-mesh, at points where the ground state's bands lie at or near their edges, and where its own levels pointed to a narrower gap. So a place that symmetry doesn't fix is usually taken from those bands, and is only rough.", "Coordinates of k are in the reciprocal axes of the conventional cell.", "The remaining notes are on the crystal's structure and ground state.", "Without a U, r²SCAN can turn an insulating oxide or halide with moments into a metal.", "r²SCAN can give a metal moments that are too large, or that the real one lacks, and can choose the wrong order."], "caution": "Some of these results are doubtful; see the notes after them.", "values": {"band_gap_eV": 0.88, "gap_type": "indirect", "valence_top_at": "near k = (0.6, 0.6, 0.2)", "conduction_bottom_at": "Γ", "least_direct_gap_eV": 1.68, "least_direct_gap_at": "near k = (0.4, 0.4, 0)"}, "structure": {"cell": {"a": 8.195}, "sites": [["Ba", "8c", 0.25, 0.25, 0.25], ["Zr", "4a", 0, 0, 0], ["Ru", "4b", 0.5, 0.5, 0.5], ["O", "24e", 0.2554, 0, 0]], "relaxed_in": "r²SCAN", "starting_structure": "a calculated one from the Alexandria database"}, "ground_state": {"method": "r²SCAN", "program": "dft", "energy_above_hull_meV_per_atom": 0, "band_gap_eV": 0.0, "magnetic_order": "ferromagnetic"}, "notes_on_the_results": {"notes": ["Both edges belong to the minority spin.", "HSE06's state is the lower of two that were found with the d or f orbitals filled differently, by 28 meV per atom.", "HSE06 can hold up moments and open a false gap in a compound of a 4d or 5d metal that is really a metal, as many ruthenates and molybdates are.", "The structure was relaxed as a metal's, since r²SCAN leaves it no gap.", "The remaining notes are on the crystal's structure and ground state.", "The Ru ions lie on a symmetry axis and, by a rough count from the net moment, may have their d level partly filled. Uniform strains that split it led to no clearly lower state, but no run started from a Jahn–Teller distortion that alternates from ion to ion. So r²SCAN could have missed a gap that needs such a distortion, or an order of the orbitals or charges.", "The ground state leaves out spin–orbit coupling, which is strong on Ru, and can change or remove the moments, and with them the order and any gap."]}, "run_times": {"this_property": ["HSE06 single point with band energies (10 atoms, 5×5×5 k-mesh, bands at 6 k-points, spin-polarised): 3.0 min on 16 vCPUs (AMD EPYC).", "PBEsol+U single point, 3 runs (10 atoms, 16 k-points, spin-polarised): 4 to 5 s each on 4 vCPUs (AMD EPYC), summing to 14 s.", "PBEsol+U search for the lowest filling of the orbitals (10 atoms, 16 k-points, spin-polarised, light settings): 34 s on 4 vCPUs (AMD EPYC).", "PBEsol+U single point (10 atoms, 16 k-points, spin-polarised): 6 s on 4 vCPUs (AMD EPYC).", "HSE06 single point with band energies (10 atoms, 5×5×5 k-mesh, bands at 6 k-points, spin-polarised): 62 s on 16 vCPUs (AMD EPYC).", "Together these used 67 vCPU-minutes."]}}